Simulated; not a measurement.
{"formula": "MgTiPd2Bi2", "space_group": "I-42d", "property": "electronic permittivity and Born charges", "method": {"name": "HSE06 perturbation theory, with the ions held, on the structure from r²SCAN", "program": "dft", "known_error": "In our tests of HSE06 on 19 crystals without moments, the electronic permittivity was typically 2% from the measured one, and at worst 35% too low."}, "notes": ["The structure's stability wasn't tested in HSE06.", "The remaining notes are on the crystal's structure and ground state.", "The ground state's two gaps alone don't show whether spin–orbit coupling has inverted the bands.", "Without spin–orbit coupling, the gap in r²SCAN of a compound of Pb, Bi or Po can be far wider than the real one, as it is in PbTe and Bi₂Te₃."], "caution": "Some of these results are doubtful; see the notes after them.", "structure": {"cell": {"a": 6.358, "c": 12.828}, "sites": [["Mg", "4a", 0, 0, 0], ["Ti", "4b", 0, 0, 0.5], ["Pd", "8d", 0.2705, 0.25, 0.125], ["Bi", "8c", 0, 0, 0.2444]], "relaxed_in": "r²SCAN", "starting_structure": "a calculated one from the Open Quantum Materials Database"}, "values": {"electronic_permittivity": null, "refractive_index": null, "principal_refractive_indices": null, "birefringence": null, "reflectance_below_the_gap": null, "electronic_polarisability_Å3_per_formula_unit": null, "electronic_permittivity_tensor": null, "born_charges_e": null}, "ground_state": {"method": "r²SCAN", "program": "dft", "energy_above_hull_meV_per_atom": 0, "magnetic_order": "none"}, "notes_on_the_results": {"notes": ["The numbers that follow are only as calculated, and are too unsure to count as results. The response to a field didn't converge with the k-points of our usual mesh, and no finer one was run. In HSE06 the least direct gap is under our limit of 0.3 eV, below which the response to a field may not be converged.", "Electronic permittivity ε∞, with the ions held: 25.28 in the plane of a and b and 26.65 along c, with a mean of 25.74. Well below the gap and above the vibrations, the mean gives a refractive index of 5.073, and the birefringence is 0.134, with the higher index for a field along c.", "Born charges in e, as means over directions: Mg +2.52, Ti +1.97, Pd −2.77 (principal values −3.35, −3.02 and −1.95), Bi +0.53 (principal values +0.24, +0.44 and +0.91).", "Where the gap without exact exchange is narrow or closed, as it is here, HSE06's electronic permittivity can be far off.", "Spin–orbit coupling may invert the bands, and these values, which leave it out, could then be far off."]}, "run_times": {"this_property": ["HSE06 single point (12 atoms, 32 k-points): 26 s on 16 vCPUs (Intel Xeon).", "HSE06 DFPT permittivity and Born charges with their ground state (12 atoms, 32 k-points): 18 min on 32 vCPUs (Intel Xeon).", "Together these used 9.6 vCPU-hours."]}}